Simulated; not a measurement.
{"material": "amorphous Ge₄₉Te₃₂Se₁₉", "nominal_atomic_percent": {"Ge": 49.0, "Se": 19.0, "Te": 32.0}, "how_its_cells_were_made": "A learned potential (a NEP) cooled 6 melts of about 100 atoms (starting temperature 1200 K) at 0.7 to 2.1 K/ps, under 0.3 GPa, and another, PET-MAD, annealed them. VASP, in r²SCAN+rVV10 without spin, then relaxed each glass's atoms and volume at 0 K. The melts were cooled under a load, which was chosen to bring six trial glasses near their measured densities. So fast a quench leaves more disorder than a real glass has, and the composition may really crystallise or unmix.", "cell": "Number 4 of 6. One cell's values scatter about the glass's.", "atoms_in_the_cell": {"Ge": 49, "Se": 19, "Te": 32}, "structure": {"method": "A learned potential's quench, last relaxed in r²SCAN+rVV10 by our DFT code.", "cubic_cell_side_angstrom": 14.176, "positions_angstrom": {"Ge": [[6.11, 2.17, 7.54], [10.47, 10.35, 7.61], [8.7, 1.95, 10.25], [0.93, 3.94, 6.47], [6.54, 9.3, 8.71], [6.18, 6.71, 3.7], [2.11, 10.53, 7.62], [10.97, 11.49, 4.26], [11.76, 11.51, 9.4], [0.86, 11.24, 11.46], [0.31, 10.89, 0.63], [3.23, 4.31, 10.72], [0.46, 0.4, 13.87], [0.5, 10.66, 4.47], [9.4, 13.17, 12.21], [5.88, 8.82, 0.71], [11.55, 4.28, 4.97], [12.37, 4.48, 0.24], [13.83, 7.58, 12.6], [13.61, 3.35, 8.41], [9.19, 7.9, 3.79], [5.45, 3.48, 13.57], [14.13, 10.71, 9.21], [5.79, 11.35, 0.38], [4.78, 3.69, 6.01], [0.95, 6.89, 8.82], [13.95, 1.16, 9.71], [7.91, 3.57, 4.36], [10.76, 0.85, 13.3], [4.01, 12.88, 13.66], [5.27, 3.87, 1.95], [0.53, 0.17, 5.76], [3.61, 0.46, 8.84], [7.26, 0.82, 1.12], [5.34, 7.85, 12.52], [7.6, 5.35, 9.67], [2.77, 12.72, 11.53], [4.43, 9.48, 2.86], [11.81, 8.4, 6.4], [10.45, 13.98, 6.74], [9.47, 6.03, 0.15], [13.37, 7.5, 2.09], [8.35, 11.76, 4.74], [10.44, 3.4, 2.87], [10.45, 4.34, 11.18], [2.25, 7.29, 4.89], [8.79, 8.64, 11.78], [11.52, 0.43, 1.54], [3.99, 6.77, 10.64]], "Se": [[0.7, 8.88, 6.27], [11.47, 9.09, 3.93], [5.3, 14.17, 7.08], [2.58, 8.5, 9.7], [4.19, 12.4, 9.69], [3.31, 4.42, 13.17], [4.05, 5.75, 2.83], [1.08, 13.87, 8.2], [7.53, 4.76, 2.17], [13.55, 12.51, 12.89], [12.36, 11.92, 6.19], [5.7, 6.87, 8.89], [11.28, 5.98, 2.07], [7.95, 13.72, 10.45], [11.1, 6.52, 12.38], [2.16, 2.13, 5.54], [8.7, 12.01, 7.27], [6.66, 5.29, 5.79], [7.92, 9.4, 5.19]], "Te": [[8.72, 2.22, 7.42], [9.59, 0.73, 3.26], [6.36, 10.05, 11.43], [8.25, 12.5, 0.39], [2.9, 5.5, 7.15], [12.98, 2.52, 2.17], [10.65, 10.91, 11.77], [8.55, 8.65, 0.82], [8.8, 2.46, 13.75], [5.5, 2.06, 3.95], [13.88, 5.47, 4.7], [6.09, 2.98, 10.13], [11.67, 5.08, 8.89], [12.45, 2.49, 12.06], [12.79, 12.53, 2.55], [1.77, 9.05, 2.51], [11.43, 14.12, 9.38], [1.92, 1.07, 11.64], [2.45, 12.26, 5.37], [1.93, 9.44, 13.04], [0.61, 5.02, 10.76], [12.9, 8.37, 9.48], [5.39, 11.91, 2.93], [12.36, 9.15, 0.19], [9.05, 8.36, 9.02], [7.23, 6.0, 12.32], [12.29, 2.11, 6.37], [10.0, 6.22, 6.05], [5.48, 0.76, 13.06], [4.6, 8.59, 5.34], [0.54, 5.83, 0.39], [2.32, 13.45, 1.34]]}}, "density": {"method": "The volume that VASP's r²SCAN+rVV10 gave after the learned potential's quench.", "known_error": "It was about 4% under the measured density in 32 chalcogenide glasses and films.", "g_per_cm3": 5.33}, "thermal_conductivity": {"method": "Calculated by the harmonic theory of Allen and Feldman, in r²SCAN+rVV10 without spin, by our plane-wave PAW DFT code. That relaxed the cell's atoms again at its volume, to 0.003 eV/Å, and found its force constants by perturbation theory, at 300 eV and Γ. They were interpolated to 4×4×4 wavevectors. The long-ranged forces of the Born charges are left out in this cell, where the filled and empty levels at that k-point, which may be a defect's, lie within 0.5 eV, and the levels there are smeared by 0.05 eV. A mode's diffusivity sums its couplings to the others by the heat flux, and we gave that sum's delta function a Gaussian's standard deviation of 0.36 meV, which is four spacings of the lower half of the modes. The modes have Bose–Einstein statistics, and the structure is frozen at every temperature. Anharmonicity, the long free paths of sound waves, any electrons' heat and a film's interfaces are left out.", "known_error": "It usually reads low, and it failed its check on changes. For about 35 chalcogenide glasses and films at room temperature, it gave a median of about 0.75 of the measured value, and 0.6 to 1.15 for eight in ten. Most bulk selenides read about 0.7, as did Ge₂Sb₂Te₅, the best-measured film, while one laboratory's films and two Te-rich glasses mostly read high. It followed the changes among bulk Ge–Ga–Se glasses, but among like tellurides it did worse than assuming none. Other temperatures are unchecked, and many such glasses soften or crystallise below 600 K.", "at_300_k_w_per_m_k": 0.191, "along_x_y_and_z_at_300_k_w_per_m_k": [0.187, 0.202, 0.183], "by_temperature_w_per_m_k": {"100 K": 0.174, "150 K": 0.184, "200 K": 0.188, "250 K": 0.189, "300 K": 0.191, "400 K": 0.192, "500 K": 0.192, "600 K": 0.192}}, "notes_on_the_results": {"remarks": ["1 of the 6 melts showed Bragg peaks at first, and ended amorphous only when cooled again, faster."]}, "run_times": ["r²SCAN+rVV10 relaxation, perturbation theory and Allen–Feldman sums in our DFT code (100 atoms): 1,104 s on 16 vCPUs (AMD EPYC)."]}